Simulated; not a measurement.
{"formula": "Ti2RhPtCu2Al2", "space_group": "P-4m2", "property": "orbital make-up of the electronic states", "method": {"name": "r²SCAN, with Löwdin's projections of the states", "program": "our DFT code", "known_error": "In our tests on 61 crystals, our DFT code and VASP agreed within 0.05 eV on a centre and 1 point on a share nine times in ten, but another choice of orbitals often changes a share by 10 to 60% of itself, and typically moves a centre by 0.1 eV, or by 0.3 for an early metal's d and 0.7 for a metal's p."}, "notes": ["Our DFT code projects the states on free atoms' orbitals, made orthogonal by Löwdin's method, and our own script averages over energy, so counts and shares are approximate.", "A shell's centre is the mean energy of the middle 80% of its filled states, over all its element's atoms, and its marks are the means around their 10% and 90% points. Its count includes its share of the bonds, so a formally empty shell has one too.", "Energies are from the Fermi level, and states are counted down to −12 eV, or −17 for Ti 3d and Al 3p. A shell may have gaps between its marks, so its centre is a mean and needn't be a level. Weight in a distant band can pull a mark far out, and the centre too.", "Densities of states are of both spins, and are converged to about 5%, except beside narrow peaks and in dips. Those at the Fermi level are averaged over about 0.1 eV, so beside a steep edge they take in its tail.", "The rest of the states lies in shells that aren't named, such as most elements' outer s, or in no orbital, as between the atoms. Most metals' empty p shells aren't projected on, so their neighbours' counts and shares take in part of that weight.", "These states are calculated without spin–orbit coupling, which would split Pt 5d."], "values": {"filled_shells": {"Ti 3d": {"electrons_per_atom": 2.9, "centre_eV": -2.32, "lower_mark_eV": -5.4, "upper_mark_eV": -0.2}, "Rh 4d": {"electrons_per_atom": 8.4, "centre_eV": -3.21, "lower_mark_eV": -4.8, "upper_mark_eV": -1.6}, "Pt 5d": {"electrons_per_atom": 8.9, "centre_eV": -4.4, "lower_mark_eV": -5.9, "upper_mark_eV": -2.5}, "Cu 3d": {"electrons_per_atom": 9.7, "centre_eV": -3.43, "lower_mark_eV": -4.5, "upper_mark_eV": -2.3}, "Al 3p": {"electrons_per_atom": 2.7, "centre_eV": -3.56, "lower_mark_eV": -6.5, "upper_mark_eV": -0.6}}, "states_at_the_fermi_level_per_eV_per_atom": 0.68, "mean_states_per_eV_per_atom_in_ranges_from_the_fermi_level": {"−1.5 to 0 eV": 0.57, "−0.3 to 0 eV": 0.67, "0 to 0.3 eV": 0.44, "0 to 1.5 eV": 0.7}, "shares_at_the_fermi_level_percent": {"Ti 3d": 57, "Al 3p": 15, "Cu 3d": 11, "Rh 4d": 7, "Pt 5d": 4, "the rest": 7}, "states_at_the_fermi_level_per_eV_per_atom_of_its_element": {"Ti 3d": 1.56, "Rh 4d": 0.39, "Pt 5d": 0.21, "Cu 3d": 0.31, "Al 3p": 0.4}}, "structure": {"cell": {"a": 4.297, "c": 6.087}, "sites": [["Ti", "2g", 0, 0.5, 0.2459], ["Rh", "1a", 0, 0, 0], ["Pt", "1c", 0.5, 0.5, 0.5], ["Cu", "1b", 0.5, 0.5, 0], ["Cu", "1d", 0, 0, 0.5], ["Al", "2g", 0, 0.5, 0.753]], "relaxed_in": "r²SCAN", "starting_structure": "a calculated one from the Open Quantum Materials Database"}, "ground_state": {"method": "r²SCAN", "program": "our DFT code", "energy_above_hull_meV_per_atom": 17, "magnetic_order": "none"}, "notes_on_the_results": {"notes": ["Within 1.5 eV of the Fermi level the density of states, per eV and atom and averaged over about 0.1 eV, is highest (2.15) at the upper end of that range. Within 1.5 eV of the Fermi level it is lowest (0.13) at +0.35 eV."]}, "run_times": {"this_property": ["Our DFT code, r²SCAN single point with density of states (8 atoms, 384 k-points, 2,475-point k-mesh for the density of states): 59 s on 4 vCPUs (AMD EPYC)."]}}